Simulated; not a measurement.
{"formula": "Ge3TeSe2", "space_group": "P3m1", "property": "surface energy and band edges", "of": {"face": "(1 0 -1 3)", "terminations": ["Ge, with Te at 0.27 Å beneath it as cut", "Se, with Ge at 0.10 Å and Se at 0.73 Å beneath it as cut"]}, "method": {"name": "r²SCAN+rVV10 on a slab", "program": "dft"}, "notes": ["The slab's two sides differ, so its energy and stress are their means, and any pair of numbers is in the order of the terminations.", "The slab is bare and stoichiometric. A learned potential (PET-OMat) chose its cut.", "The values leave out spin–orbit coupling.", "The remaining notes are on the crystal's structure and ground state.", "Without spin–orbit coupling, a narrow gap in r²SCAN+rVV10 of a compound of Sb, Te, Hg or Tl can be too wide as well as too narrow.", "With spin–orbit coupling a gap in r²SCAN+rVV10 is usually too narrow, so it needn't be nearer the real one than the gap without."], "caution": "Some of these results are doubtful; see the notes after them.", "values": {"mean_surface_energy_J_per_m2": null, "ionisation_energy_eV": null, "electron_affinity_eV": null}, "structure": {"cell": {"a": 4.007, "c": 10.456}, "sites": [["Ge", "1a", 0, 0, 0], ["Ge", "1b", "1/3", "2/3", 0.323], ["Ge", "1c", "2/3", "1/3", 0.6801], ["Te", "1a", 0, 0, 0.4702], ["Se", "1b", "1/3", "2/3", 0.8038], ["Se", "1c", "2/3", "1/3", 0.1246]], "relaxed_in": "r²SCAN+rVV10", "starting_structure": "a calculated one from the Open Quantum Materials Database", "slab": {"atoms": 48, "thickness_A": 19.7, "surface_cell": {"a": 4.01, "b": 14.89, "gamma": 82.3}}}, "ground_state": {"method": "r²SCAN+rVV10", "program": "dft", "energy_above_hull_meV_per_atom": 55, "magnetic_order": "none"}, "notes_on_the_results": {"notes": ["As cut, the slab seems to have an electric field inside, from a polar cut or from charge that passes between its sides, and it wasn't relaxed. Another termination of this face needn't have one. Such a field tilts a slab's levels, and makes its energy depend on its thickness. So its figures are unreliable, and none is given as a value.", "The cut breaks 10.1 Ge–Se (2.65 to 3.11 Å) and 3.4 Ge–Te (2.78 to 3.19 Å) bonds per nm², besides 1.7 Ge–Se (3.09 Å) contacts, for the two new faces together."], "on_the_method": {"known_error": "None applies, since it gives no value."}}, "run_times": {"this_property": ["The learned potential PET-OMat, first guess at the structure, which DFT may not use (6 atoms): 12 s on 4 vCPUs (Intel Xeon).", "The learned potential PET-OMat, screening and relaxations of candidate slabs, 6 runs (at most 128 atoms): from 22 s (1 face) to 2.7 min (13 faces) on 16 vCPUs, summing to 6.8 min.", "r²SCAN+rVV10 single point, 31 runs: from 8 s (6 atoms, 1,372 k-points) to 4.8 min (84 atoms, 35 k-points, cell with vacuum) on 16 vCPUs (AMD EPYC), summing to 42 min.", "r²SCAN+rVV10 single point, 4 runs: from 10 s (6 atoms, 196 k-points) to 18 s (6 atoms, 210 k-points) on 4 vCPUs (AMD EPYC), summing to 54 s.", "r²SCAN+rVV10 single point, 4 runs: from 31 s (12 atoms, 132 k-points) to 54 s (6 atoms, 255 k-points) on 4 vCPUs, summing to 2.8 min.", "r²SCAN+rVV10 relaxation in a fixed cell, 6 runs (cell with vacuum): from 53 s (36 atoms, 12 k-points, 6 steps) to 6.2 min (84 atoms, 9 k-points, 12 steps) on 16 vCPUs (AMD EPYC), summing to 16 min.", "r²SCAN+rVV10 single point with band energies, 3 runs (bands at 17 k-points, cell with vacuum): from 99 s (54 atoms, 15 k-points) to 5.7 min (84 atoms, 12 k-points) on 16 vCPUs (AMD EPYC), summing to 11 min.", "r²SCAN+rVV10 single point with band energies (6 atoms, 144 k-points, bands at 1 k-point): 7 s on 4 vCPUs (AMD EPYC).", "HSE06 single point with band energies, 2 runs (6 atoms, 144 k-points): 24 s (bands at 1 k-point) and 34 s (bands at 5 k-points) on 16 vCPUs (AMD EPYC).", "HSE06 single point, 3 runs (cell with vacuum): from 2.9 min (36 atoms, 6 k-points) to 3.4 min (60 atoms, 4 k-points) on 16 vCPUs (AMD EPYC), summing to 9.6 min.", "Together these used 23 vCPU-hours.", "These runs were for 11 cuts of its faces together."]}}